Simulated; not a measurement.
{"formula": "Nb3B2As", "space_group": "P6_3/mmc", "property": "optical response and colour of a metal", "method": {"name": "r²SCAN", "program": "dft", "known_error": "In our tests on 21 metals, its reflectance near 633 nm missed the measured one by 4 percentage points in the median, but by 19 to 28 in copper, TiN and AuAl₂, and in an earlier test by 38 in VN."}, "notes": ["The spectrum is that of independent particles, without local fields or spin–orbit coupling. The free electrons' damping isn't calculated, but taken as 0.1 eV. The transitions between bands are smeared by 0.1 eV, and their lifetimes, which would smooth peaks and dips, are left out.", "A reflectance is a flat surface's at normal incidence, and the colour is that of its mirror reflection in daylight. They and ε are means over polarisations. The film is free-standing and has that mean ε, and the sunlight is AM1.5G. The sphere is far smaller than the wavelength, and a value for a range is a mean over photon energy.", "The lowest plasmon is taken as the first energy at which ε₁ rises through zero with an ε₂ under 2, or under 5 if that zero is sharp. The strongest peak of energy loss can lie far higher. Over 8 eV ε₁ often grazes zero, so the plasmon can be many eV wide, and another zero could have counted. Its energy hasn't been tested against measurement."], "values": {"unscreened_plasma_energy_of_free_electrons_eV": 3.31, "least_unscreened_plasma_energy_over_polarisations_eV": 2.36, "polarisation_of_plasmon_and_onset": "along c", "lowest_plasmon_eV": 21.48, "interband_onset_eV": null, "reflectance_percent": {"450 nm": 48, "550 nm": 51, "633 nm": 50, "650 nm": 50}, "permittivity_at_633_nm": {"ε1": 8.9, "ε2": 20}, "interband_ε2": {"0.5 eV": 52, "0.75 eV": 49, "1 eV": 38, "1.25 eV": 28, "1.5 eV": 22, "2 eV": 20, "3 eV": 18, "5 eV": 14}, "colour_CIELAB": {"L*": 76, "a*": 0, "b*": 2, "C*": 2}, "sunlight_absorbed_by_an_opaque_piece_percent": 46, "daylight_through_a_10_nm_film_percent": 22, "width_of_hyperbolic_range_eV": 0.0, "absorption_of_a_small_sphere_in_water_um2_per_um3": {"400 to 700 nm": 11, "700 to 1350 nm": 4.7}, "mean_interband_ε2_from_800_to_2500_nm": 37}, "structure": {"cell": {"a": 3.35, "c": 17.283}, "sites": [["Nb", "2a", 0, 0, 0], ["Nb", "4f", "1/3", "2/3", 0.1448], ["B", "4f", "1/3", "2/3", 0.576], ["As", "2b", 0, 0, 0.25]], "relaxed_in": "r²SCAN", "starting_structure": "a calculated one from the Open Quantum Materials Database"}, "ground_state": {"method": "r²SCAN", "program": "dft", "energy_above_hull_meV_per_atom": 87, "magnetic_order": "none"}, "notes_on_the_results": {"notes": ["The free electrons' plasma energy is 3.31 eV (2.4 across c and 4.7 along c). The plasmon is given for light polarised along c, where the crystal conducts best. That polarisation's ε₁ first rises through zero at 2.53 eV, but with an ε₂ of 14 that is too damped to count as a plasmon. The lowest zero that is sharp, or has little loss, is the plasmon at 21.48 eV.", "For light polarised along c, the ε₂ of the transitions between bands is already over 1 at 0.3 eV, the lowest energy that is looked at, so no onset is given. A clear window, in which it stays under 1 just above the plasmon, is looked for only where the plasmon lies under 5 eV.", "At 633 nm, by axis, ε is 13 + 20i across c and −0.15 + 20i along c. Depending on the polarisation, it reflects 48% across c and 54% along c, a contrast of 5 points by the unrounded values.", "The absorption of a small sphere of it in water has no strong, clear peak between 0.5 and 5 eV, but rises to 36 μm² per μm³ by 5 eV. The sphere's plasmon needs ε₁ near −3.5 and a small ε₂.", "From 0.32 eV to 2.52 eV, ε₁ is negative for one polarisation and positive for another, and that is the widest of several such stretches. But to count as hyperbolic it has to be larger in size than ε₂ in both, and no such range is 0.05 eV wide. Within that stretch it comes nearest at 1.33 eV, where ε is 7.9 + 23i across c and −11 + 32i along c."]}, "run_times": {"this_property": ["r²SCAN single point with independent-particle optics (12 atoms, 507 k-points, 144 bands, k·p interpolation between the k-points): 1.8 min on 4 vCPUs (Intel Xeon)."]}}